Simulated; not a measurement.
{"formula": "Sr2Cu3O4Cl2", "space_group": "I4/mmm", "property": "surface energy and band edges", "of": {"face": "(0 0 1)", "termination": "half a plane of Cl, with Sr at 1.43 Å beneath it as cut"}, "method": {"name": "r²SCAN on a slab, with HSE06 for the band edges that are marked so", "program": "dft", "known_error": "Magnets with a gap are untested, and on ten faces of other crystals ionisation energies were on average 0.8 eV too low in r²SCAN and 0.4 eV off in HSE06, and up to 1.7 and 1.1 too low."}, "notes": ["The slab was started in the crystal's magnetic order, and no other was tried at the face.", "The moments are sizes, for each element's outermost atoms, however deep those lie. Each is within a sphere whose radius is about 0.4 of its atom's shortest bond, so a change in that bond at the face changes the value by that alone.", "The cut leaves half of one plane on each side, and a face that ends in a whole plane can have very different values.", "The cut breaks 13.5 Sr–Cl (3.07 Å) and 6.8 Cu–Cl (3.19 Å) bonds per nm², for the two new faces together.", "The slab's atoms weren't shaken in DFT, so any distortion that orders the orbitals at the face may have been missed. In our tests with a U on six faces whose ions have a choice of orbitals, shaking lowered two surface energies, by 12 and 23%.", "The slab is bare and stoichiometric. A learned potential (PET-OMat) chose its cut and starting positions, from which r²SCAN relaxed it, with its middle held. A reconstruction may have been missed.", "The remaining notes are on the crystal's structure and ground state.", "r²SCAN can choose the wrong magnetic order, or give one to a crystal that really has none."], "caution": "The crystal's structure or ground state is in some doubt; see the notes after the results.", "values": {"surface_energy_J_per_m2": 0.48, "ionisation_energy_eV": 5.01, "electron_affinity_eV": 4.82, "ionisation_energy_hse06_eV": 5.96, "electron_affinity_hse06_eV": 3.49, "gap_at_face_eV": 0.18, "tensile_surface_stress_averaged_over_directions_N_per_m": 0.2, "outer_atoms_move_out_from_slab_middle_A": {"Cl": -0.27}, "moment_within_spheres_of_topmost_atoms_μB": {"Cu": 0.57}, "their_moment_within_spheres_in_the_crystal_μB": {"Cu": 0.57}}, "structure": {"cell": {"a": 5.442, "c": 12.76}, "sites": [["Sr", "4e", 0, 0, 0.3622], ["Cu", "2a", 0, 0, 0], ["Cu", "4c", 0, 0.5, 0], ["O", "8h", 0.2515, 0.2515, 0], ["Cl", "4d", 0, 0.5, 0.25]], "relaxed_in": "r²SCAN", "starting_structure": "a measured one from the Crystallography Open Database", "slab": {"atoms": 33, "thickness_A": 19.1, "surface_cell": {"a": 5.44, "b": 5.44, "gamma": 90.0}}}, "ground_state": {"method": "r²SCAN", "program": "dft", "energy_above_hull_meV_per_atom": 23, "magnetic_order": "ferrimagnetic", "kind_of_order_is_decided_in_this_method": false}, "notes_on_the_results": {"notes": ["The remaining notes are on the crystal's structure and ground state.", "The magnetic order is undecided, since the lowest states are too close to rank with confidence.", "Without a U, the gap in r²SCAN of a compound with moments on an open d shell can be several times too narrow."]}, "run_times": {"this_property": ["The learned potential PET-OMat, first guess at the structure, which DFT may not use (11 atoms): 9 s on 4 vCPUs (AMD EPYC).", "The learned potential PET-OMat, screening and relaxations of candidate slabs, 3 runs (at most 96 atoms): from 96 s (1 face) to 4.7 min (12 faces) on 16 vCPUs (AMD EPYC), summing to 9.6 min.", "r²SCAN relaxation in a fixed cell, 10 runs (spin-polarised, cell with vacuum): from 25 s (22 atoms, 25 k-points, 4 steps) to 7.2 min (66 atoms, 28 k-points, 5 steps) on 16 vCPUs (AMD EPYC), summing to 33 min.", "r²SCAN single point, 18 runs (spin-polarised): from 22 s (22 atoms, 99 k-points) to 9.6 min (66 atoms, 60 k-points, cell with vacuum) on 16 vCPUs, summing to 64 min.", "r²SCAN single point, 4 runs (spin-polarised): from 27 s (11 atoms, 6×6×6 k-mesh) to 43 s (11 atoms, 176 k-points) on 4 vCPUs (AMD EPYC), summing to 2.6 min.", "r²SCAN single point with band energies, 3 runs (spin-polarised, cell with vacuum): from 75 s (33 atoms, 36 k-points, bands at 28 k-points) to 9.8 min (66 atoms, 60 k-points, bands at 18 k-points) on 16 vCPUs (AMD EPYC), summing to 19 min.", "r²SCAN single point with band energies, 2 runs (11 atoms, bands at 1 k-point, spin-polarised): 9 s (48 k-points) and 18 s (128 k-points) on 4 vCPUs (AMD EPYC).", "HSE06 single point with band energies (11 atoms, 48 k-points, bands at 1 k-point, spin-polarised): 23 s on 16 vCPUs (AMD EPYC).", "HSE06 single point, 4 runs (spin-polarised, cell with vacuum): from 58 s (22 atoms, 9 k-points) to 16 min (88 atoms, 4 k-points) on 16 vCPUs (AMD EPYC), summing to 28 min.", "Together these used 41 vCPU-hours.", "These runs were for 4 cuts of its faces together."]}}